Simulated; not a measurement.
{"formula": "ZrNbW6", "space_group": "P4/mmm", "property": "plasma frequency and Fermi velocity", "method": {"name": "r²SCAN", "program": "The DFT code and BoltzTraP2 26.3.1", "known_error": "In our tests on 28 metals, its plasma frequencies missed the measured ones by 13% in the median and were mostly too high, most of all in the magnets Fe and FeSn, at 1.7 and 2.6 times the measured."}, "notes": ["BoltzTraP2 interpolated the bands from 968 irreducible k-points. The sums over the Fermi surface are at 300 K, without spin–orbit coupling. The plasma frequency is Drude's, unscreened. All electrons are taken to have one mean free path λ, which isn't calculated. Correlations that make electrons heavier are left out."], "values": {"plasma_frequency_eV": 7.04, "rms_fermi_velocity_1e5_m_per_s": 8.17, "resistivity_times_mean_free_path_1e-16_ohm_m2": 8.62, "lowest_plasma_frequency_eV": 6.99, "highest_plasma_frequency_eV": 7.14, "resistivity_times_mean_free_path_along_best_axis_1e-16_ohm_m2": 8.35, "resistivity_times_mean_free_path_along_worst_axis_1e-16_ohm_m2": 8.77}, "structure": {"cell": {"a": 4.546, "c": 6.433}, "sites": [["Zr", "1a", 0, 0, 0], ["Nb", "1d", 0.5, 0.5, 0.5], ["W", "1b", 0, 0, 0.5], ["W", "1c", 0.5, 0.5, 0], ["W", "4i", 0, 0.5, 0.254]], "relaxed_in": "r²SCAN", "starting_structure": "a calculated one from the Open Quantum Materials Database"}, "ground_state": {"method": "r²SCAN", "program": "dft", "energy_above_hull_meV_per_atom": 106, "magnetic_order": "none"}, "notes_on_the_results": {"notes": ["The plasma frequency is 6.99 eV in the ab plane and 7.14 along c, with a root mean square of 7.04. On their own k-mesh, these sums have 0.47 states per eV and atom at the Fermi level.", "The resistivity times λ is 8.77 × 10⁻¹⁶ Ω m² in the ab plane and 8.35 along c, with a harmonic mean of 8.62."]}, "run_times": {"this_property": ["r²SCAN single point with band energies, 2 runs (8 atoms, 360 k-points): 15 s (bands at 60 k-points) and 19 s (bands at 160 k-points) on 4 vCPUs (Intel Xeon).", "r²SCAN single point with band energies, 5 runs (8 atoms, 360 k-points): from 11 s (bands at 320 k-points) to 13 s (bands at 968 k-points) on 16 vCPUs, summing to 62 s.", "BoltzTraP2, band interpolation and Boltzmann transport, 4 runs (8 atoms, 8 bands): from 12 s (356 irreducible k-points) to 20 s (968 irreducible k-points) on 4 vCPUs (AMD EPYC), summing to 58 s.", "Together these used 23 vCPU-minutes."]}}